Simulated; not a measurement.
{"formula": "In2NpBr3F3", "space_group": "Imm2", "property": "relaxed structure and formation energy", "method": {"name": "r²SCAN", "program": "dft", "known_error": "On compounds of Pa to Cm in our tests, with or without rVV10, it missed over 50 measured formation enthalpies by 0.07 to 0.08 eV per atom and 147 volumes by 2.2% on average."}, "notes": ["A learned potential took the relaxation's first steps, and DFT finished it. No distortion of lower symmetry was looked for, except any that an order of spins or orbitals brings, so the crystal may be unstable against one.", "The hull is built from a list of measured and predicted phases of these elements, in the same method. Most of those were relaxed by a learned potential and then loosely by DFT, which in a few left the potential's cell as it was.", "In our tests the cohesive energies of Th to Cm missed by up to 1 eV per atom.", "The states at the Fermi level are averaged over about 0.1 eV.", "A label such as In1 counts that element's sites, in the structure's order.", "The crystal's structure is within 0.1 Å of space group Amm2.", "Our list of phases has no other structure of this formula, so none was compared.", "A partly filled 5f shell has several states in r²SCAN, and a calculation can end in one that is up to 0.1 eV per atom above the lowest, with another gap and another ranking of the magnetic orders. In our tests, r²SCAN's volumes for metals with moments on uranium, plutonium or americium ran from 6% too small to 15% too large. An order of the 5f electrons can distort a crystal far more here than it really does: in our tests it strained a cubic one by 3.5%.", "The moments on neptunium are the spins alone, without the orbital moment, which opposes the spin and is usually as large or larger. The real moments on neptunium, and their order, may be quite different, and in many such metals they vanish.", "Neptunium has no stable isotope, so this crystal is radioactive.", "Without a U, r²SCAN can turn an insulating oxide or halide with moments into a metal.", "r²SCAN can give a metal moments that are too large, or that the real one lacks, and can choose the wrong order."], "structure": {"cell": {"a": 7.465, "b": 14.364, "c": 7.626}, "sites": [["In", "4d", 0, 0.1651, 0], ["In", "4d", 0, 0.3353, 0.4969], ["Np", "4c", 0.2491, 0, 0.5396], ["Br", "4c", 0.2486, 0, 0.9524], ["Br", "8e", 0.2499, 0.3081, 0.828], ["F", "2a", 0, 0, 0.351], ["F", "2b", 0, 0.5, 0.8511], ["F", "4d", 0, 0.0914, 0.6451], ["F", "4d", 0, 0.4083, 0.1472]], "relaxed_in": "r²SCAN", "before_relaxation": {"source": "a calculated one from the Alexandria database", "space_group": "P-62m", "cell": {"a": 8.266, "c": 3.711}, "sites": [["In", "2c", "1/3", "2/3", 0], ["Np", "1b", 0, 0, 0.5], ["Br", "3g", 0.3775, 0, 0.5], ["F", "3f", 0.8214, 0, 0]]}}, "values": {"formation_energy_eV_per_atom": -2.153, "energy_above_hull_meV_per_atom": 214, "cohesive_energy_eV_per_atom": 3.91, "band_gap_eV": 0.0, "states_at_fermi_level_per_eV_per_atom": 0.51, "unenhanced_sommerfeld_coefficient_mJ_per_K2_per_mol_of_atoms": 1.19, "density_g_per_cm3": 6.2, "volume_Å3_per_atom": 22.72, "magnetic_order": "antiferromagnetic", "kind_of_order_is_decided_in_this_method": true, "net_moment_μB_per_formula_unit": 0.0, "dimensions_of_bonding": 3, "is_polar": true, "nearest_neighbours_Å": {"Np–F": 2.35, "In–F": 2.87, "In–Br": 3.03}, "neighbours": {"In1 and In2": "1 F at 2.87 to 2.91 Å and 6 Br at 3.03 to 3.16 Å", "Np": "6 F at 2.35 to 2.43 Å and 3 Br (1 at 3.15 and 2 at 3.19 Å)", "Br1": "4 In (2 at 3.03 and 2 at 3.04 Å) and 1 Np at 3.15 Å", "Br2": "4 In at 3.06 to 3.16 Å and 1 Np at 3.19 Å", "F1 and F2": "2 Np at 2.35 to 2.36 Å (105° apart)", "F3 and F4": "2 Np at 2.41 to 2.43 Å (101° apart) and 1 In at 2.87 to 2.91 Å"}, "shortest_distances_of_other_pairs_Å": {"Np–Np": 3.72, "In–In": 3.73}, "lowest_mixture_of_other_formulas": [{"formula": "In2Br3", "space_group": "P2_12_12_1", "share_of_atoms": 0.556, "formation_energy_eV_per_atom": -0.886, "structure_is_from": "the Materials Project"}, {"formula": "NpF3", "space_group": "P6_3cm", "share_of_atoms": 0.444, "formation_energy_eV_per_atom": -4.219, "structure_is_by_analogy": true}], "energy_above_that_mixture_meV_per_atom": 214}, "notes_on_the_results": {"notes": ["The crystal's relaxation began in space group P-62m with 9 atoms in the primitive cell, and didn't keep that symmetry.", "Through its 6 Br and 1 F, each In shares faces with 2 In, edges with 3 In and 2 Np, and corners with 6 In and 4 Np. Through its 3 Br and 6 F, Np shares faces with 2 Np, edges with 4 In, and corners with 8 In.", "The formation energy is relative to tetragonal In, α-Np, solid Br₂ and F₂ molecules.", "Its Fermi level lies about 0.9 eV below a gap of about 0.6 eV, with 4 holes between them for every 36 atoms. Spin–orbit coupling, which is left out, splits the 5f bands of neptunium, and DFT can miss strong correlation in them, so the real states at the Fermi level may be quite different.", "A further run with spin–orbit coupling didn't finish."]}, "run_times": {"relaxation_and_ground_state": ["The learned potential PET-OMat, first guess at the structure, which DFT may not use (9 atoms): 11 s on 4 vCPUs (AMD EPYC).", "r²SCAN single point, 6 runs (spin-polarised): from 49 s to 3.0 min (both of those: 9 atoms, 63 k-points, light settings) on 4 vCPUs (Intel Xeon), summing to 9.8 min.", "r²SCAN single point, 8 runs (spin-polarised): from 24 s (18 atoms, 64 k-points, light settings) to 37 min (36 atoms, 192 k-points) on 16 vCPUs (Intel Xeon), summing to 62 min.", "r²SCAN relaxation, 8 runs (spin-polarised): from 1.8 min (9 atoms, 468 k-points, 4 steps) to 59 min (36 atoms, 63 k-points, 20 steps) on 16 vCPUs (Intel Xeon), summing to 2.5 h.", "r²SCAN single point with band energies, with its SCF unconverged (36 atoms, 192 k-points, bands at 105 k-points, spin-polarised): 43 min on 16 vCPUs (Intel Xeon).", "r²SCAN single point with band energies (36 atoms, 192 k-points, bands at 105 k-points, spin-polarised): 32 min on 16 vCPUs (Intel Xeon).", "r²SCAN single point with density of states (36 atoms, 24 k-points, 192-point k-mesh for the density of states, spin-polarised): 15 min on 16 vCPUs (Intel Xeon).", "r²SCAN+SOC single point with density of states, with its SCF unconverged, 2 runs (36 atoms, 24 k-points, 192-point k-mesh for the density of states): 96 min to 4.7 h each on 16 vCPUs (Intel Xeon).", "r²SCAN+SOC single point with density of states, out of memory (36 atoms, 24 k-points, 192-point k-mesh for the density of states): 2 s on 32 vCPUs (Intel Xeon).", "Together these used 181 vCPU-hours."]}}